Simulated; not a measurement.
{"formula": "TmZn12", "space_group": "I4/mmm", "property": "electric field gradients and quadrupole couplings", "method": {"name": "r²SCAN", "program": "our DFT code", "known_error": "In our tests on 74 crystals, 83 quadrupole couplings of various elements lay typically 10% from the measured ones, and within 25% four times in five, though small ones can be far off."}, "notes": ["The gradients are for atoms at rest. Vzz is the tensor's principal value of largest size. A coupling is the size of eQVzz/h, for the isotope's tabulated quadrupole moment Q (Stone, IAEA, INDC(NDS)-0833, 2021). A site's number counts its element's sites in the structure's order.", "In our tests on five metals of lanthanides with 4f in the core, each relaxed in both codes, our DFT code's and VASP's gradients at atoms other than the lanthanide and Pt differed by up to a quarter, and small ones and their asymmetries by more.", "Any hyperfine field from the 4f moments of Tm is left out.", "The remaining notes are on the crystal's structure and ground state.", "Tm is calculated as trivalent, with its 4f electrons held in the core, so their moment and levels are left out. Its PAW file is pslibrary's, regenerated with an added f projector that was set by agreement with VASP."], "caution": "Some of these results are doubtful; see the notes after them.", "values": {"sites": {"Tm": {"Vzz_1e21_V_per_m2": null}, "Zn1": {"Vzz_1e21_V_per_m2": 1.45, "asymmetry": 0.98, "isotope": "67Zn", "quadrupole_coupling_size_MHz": 4.28, "highest_NQR_line_MHz": 1.13}, "Zn2": {"Vzz_1e21_V_per_m2": -3.62, "asymmetry": 0.82, "Vzz_axis": "at right angles to c (towards a neighbouring Zn)", "isotope": "67Zn", "quadrupole_coupling_size_MHz": 10.7, "highest_NQR_line_MHz": 2.9}, "Zn3": {"Vzz_1e21_V_per_m2": 1.91, "asymmetry": 0.15, "Vzz_axis": "at right angles to c", "isotope": "67Zn", "quadrupole_coupling_size_MHz": 5.64, "highest_NQR_line_MHz": 1.68}}}, "structure": {"cell": {"a": 8.716, "c": 5.112}, "sites": [["Tm", "2a", 0, 0, 0], ["Zn", "8f", 0.25, 0.25, 0.25], ["Zn", "8i", 0.3538, 0, 0], ["Zn", "8j", 0.2835, 0.5, 0]], "relaxed_in": "r²SCAN", "starting_structure": "a calculated one from the Materials Project"}, "ground_state": {"method": "r²SCAN", "program": "our DFT code", "energy_above_hull_meV_per_atom": 0, "magnetic_order_without_4f_moments": "none"}, "notes_on_the_results": {"notes": ["In 10²¹ V/m², Vzz comes out as +0.97 (asymmetry 0.00) at Tm. That isn't given as a value, since the 4f electrons are frozen as a round shell, which leaves out their own gradient.", "At Zn1, a coarser mesh of k-points changes the gradient by 7%.", "At Zn3, a coarser mesh of k-points changes the gradient by 9%.", "Where the asymmetry is near 1, Vzz's sign and axis say little."]}, "run_times": {"this_property": ["Our DFT code, r²SCAN single point with electric field gradients (13 atoms, 1,215 k-points): 12 s on 16 vCPUs (AMD EPYC).", "Our DFT code, r²SCAN single point with electric field gradients (13 atoms, 500 k-points): 28 s on 4 vCPUs (AMD EPYC).", "Together these used 5.1 vCPU-minutes."]}}